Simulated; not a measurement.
{"formula": "MgCoBO4", "space_group": "Pnma", "property": "point defect", "of": {"defect": "interstitial Co"}, "method": {"name": "HSE06 supercell at one k-point, with the atoms held where r²SCAN left them after a search in PBEsol, and corrected for its size", "program": "VASP 6.6.1, with our DFT code for the band gap and the permittivities, and pydefect 0.10.1 for the correction"}, "notes": ["Charges from +3 to −1 were calculated, in a supercell of 112 atoms whose images lie 10.3 Å apart. There, at one mean-value k-point, away from Γ, VASP relaxed 25 defect structures with PBEsol, and then, with r²SCAN, the best at each charge that the defect held. A relaxation stops, often at its first step in the second functional, once it is predicted to gain under 4 meV more in the first or 8 meV in the second, and that gain is counted. One that runs out of steps may have up to 50 meV left. The size correction (after Kumagai and Oba) uses a static permittivity of 6.6 to 9.0 by axis.", "VASP then ran HSE06 on five of the defect's structures and on the perfect cell, with the atoms held. Those are the states that were stable in r²SCAN or might become so, with any other spin that lay lowest in PBEsol but that neither of the two could hold, and the hybrid hasn't tested any other charge. The valence-band top is the perfect cell's highest level, moved by r²SCAN's step from its k-point to the true top, and the gap of 4.4 eV is HSE06's by our DFT code.", "Where Co has a partly filled d or f shell, its levels are less sure, since its structures and spins come from semilocal functionals, and a hybrid too can misplace such a shell.", "Only its likeliest places were calculated, so a lower one may have been missed. Only the nearest neighbours are listed, so longer bonds may be left out. The host's Co may turn high-spin beside a defect, which wasn't sought, so lower states may have been missed.", "The remaining notes are on the crystal's structure and ground state.", "The gap in r²SCAN is typically 20 to 30% too narrow, by our tests."], "caution": "Some of these results are doubtful; see the notes after them.", "values": {"host_band_gap_eV": 4.4, "stable_charges": [2, 0, -1], "transition_levels": [{"charges": "+2/0", "above_valence_band_eV": 2.51, "below_conduction_band_eV": 1.89}, {"charges": "0/-1", "above_valence_band_eV": 4.3, "below_conduction_band_eV": 0.1}]}, "structure": {"cell": {"a": 9.837, "b": 5.682, "c": 4.319}, "sites": [["Mg", "4c", 0.2264, 0.25, 0.4898], ["Co", "4a", 0, 0, 0], ["B", "4c", 0.414, 0.25, 0.9151], ["O", "4c", 0.0532, 0.25, 0.7426], ["O", "4c", 0.4173, 0.25, 0.2526], ["O", "8d", 0.1501, 0.5398, 0.2782]], "relaxed_in": "r²SCAN", "starting_structure": "a guess, made by putting other elements into another crystal's structure, and relaxing or resizing it with learned potentials"}, "ground_state": {"method": "r²SCAN", "program": "our DFT code", "energy_above_hull_meV_per_atom": 0, "magnetic_order": "none"}, "notes_on_the_results": {"notes": ["As the Fermi level rises through the gap, the defect's charge goes from +2 to 0, then −1. (+2/0) lies 2.51 eV above the valence-band top and 1.89 eV below the conduction-band bottom. It takes more than one electron at once (negative U), and there the charge +1 lies 0.16 eV higher. (0/−1) lies 4.30 eV above the valence-band top and 0.10 eV below the conduction-band bottom.", "Counting from the valence-band top, the study from r²SCAN's energies, in the same gap, has (+3/+2) at 0.47 eV; (+2/+1) at 2.42 eV; (+1/0) at 2.80 eV; (0/−1) at 4.17 eV.", "At a charge of +2, with three unpaired electrons and 89% of the atoms' spin on one Co, it has 6 O at 1.98 to 2.24 Å and 1 B at 2.16 Å. At a charge of 0, with five unpaired electrons and 91% of the atoms' spin on two Co, it has 6 O at 1.99 to 2.35 Å, 1 B at 2.22 Å, 1 Mg at 2.39 Å and 1 Co at 2.42 Å. At a charge of −1, with four unpaired electrons and 44% of the atoms' spin on one Co, it has 6 O at 2.06 to 2.22 Å, 1 B at 2.13 Å and 2 Mg at 2.34 to 2.51 Å.", "At a charge of −1, HSE06 leaves a force of 2.2 eV/Å, net of any in the perfect cell, on an atom, so that state might gain up to some tenths of an eV by relaxing.", "In r²SCAN another spin lay about as low at a charge of +1. The hybrid may not have been run with that spin, so such a charge may be more stable than it seems here.", "The level (0/−1) lies so near the conduction-band bottom that the charge −1 may not be stable. HSE06 may make the gap of a non-magnetic compound of Co far too wide, as it does pyrite's by over 1 eV, so levels may lie nearer one edge or both than is given."], "on_the_method": {"known_error": "This sort of defect wasn't checked systematically, but donors' levels deeper than 0.1 eV were 0.3 eV from measured ones on average, and anion vacancies' 0.5 eV."}}, "run_times": {"this_property": ["Our DFT code, r²SCAN single point (28 atoms, 40 k-points): 10 s on 4 vCPUs (Intel Xeon).", "Our DFT code, HSE06 single point with band energies (28 atoms, 48 k-points, bands at 2 k-points): 2.0 min on 16 vCPUs (Intel Xeon).", "Our DFT code, r²SCAN single point with band energies (28 atoms, 105 k-points, bands at 4 k-points): 15 s on 4 vCPUs (Intel Xeon).", "Our DFT code, r²SCAN DFPT Γ-point phonons, permittivity and Born charges with their ground state (28 atoms, 60 k-points, further k-points of its own for the field's response): 1.7 min on 16 vCPUs (Intel Xeon).", "pydefect, finite-size charge corrections, 36 runs: 1 to 3 s each on 4 vCPUs, summing to 86 s.", "Its runs, timed or not, include those on the perfect crystal, and the semilocal search for the defect's structures."]}}